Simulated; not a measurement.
{"formula": "MgCo3C", "space_group": "Pm-3m", "property": "magnetocrystalline anisotropy and orbital moments", "method": {"name": "r²SCAN with spin–orbit coupling, in the projected form, by second variation, summed by tetrahedra, without the spins' canting", "program": "dft", "known_error": "On 20 ferromagnetic metals in our tests, given their measured structures and orders, it had the measured easy direction for 16 and the anisotropy constant within a factor of two for 10, but another order can reverse its sign. r²SCAN has no unique form for spins that can tilt. On 60 random magnets with small cells, in the DFT code but with smearing, older PAW data and coarser k-meshes, the spin–orbit part in its multicollinear form, which we trust less, differed from the projected form's by a median of 21%, and had the other sign for 6."}, "notes": ["The anisotropy is for 0 K, and includes the dipolar energy. We haven't tested the orbital moments against measurements.", "The remaining notes are on the crystal's structure and ground state.", "r²SCAN puts the magnetic metals Cr, Fe and Co too low in energy beside many of their compounds, so one that has been made can seem unstable, most of all where that element is among its competing phases.", "r²SCAN can give a metal moments that are too large, or that the real one lacks, and can choose the wrong order."], "caution": "The crystal's structure or ground state is in some doubt; see the notes after the results.", "structure": {"cell": {"a": 3.767}, "sites": [["Mg", "1a", 0, 0, 0], ["Co", "3c", 0, 0.5, 0.5], ["C", "1b", 0.5, 0.5, 0.5]], "relaxed_in": "r²SCAN", "starting_structure": "a calculated one from the Materials Project"}, "values": {"anisotropy_constant_MJ_per_m3": -1.39, "anisotropy_energy_meV_per_magnetic_atom": -0.23, "easy_plane_at_right_angles_to": "c", "direction_is_clear_of_the_k_point_error": true, "orbital_moments_μB": {"spins along c": {"Co": 0.027, "C": -0.004}, "spins along a": {"Co": 0.054, "C": 0.0}}}, "ground_state": {"method": "r²SCAN", "program": "dft", "energy_above_hull_meV_per_atom": 53, "magnetic_order": "antiferromagnetic"}, "notes_on_the_results": {"notes": ["In the calculated order, spins are parallel out to 2.66 Å, and opposed in 1/3 of the Co–Co pairs at 3.77 Å and in all at 4.61 Å. The real crystal's pattern can be another.", "Spin–orbit coupling is added to the collinear state by second variation. In r²SCAN the spin moments within atomic spheres are Co ±1.26 and 0.00 μB.", "The spins lie in the plane at right angles to c. Along c they cost 0.233 meV per magnetic atom more, so K = −1.39 MJ/m³, to within about 0.01 from the k-points and how they are summed. The order has less symmetry than the crystal, and this is for the domain whose spins are reversed by the shortest step along c and kept by that along a.", "In meV per magnetic atom, the energy along a less that along c is made of −0.200 from spin–orbit coupling in second variation with smearing, −0.005 from removing the smearing and −0.027 from the dipolar fields between the atoms (without a sample's shape). Half the change in each element's spin–orbit energy is Mg +0.000, Co −0.197, C +0.000. That splits what two elements cause together equally between them, and would add up to the first part if second order were exact.", "Orbital moments are means over a site's atoms, projected on orthogonalised (Löwdin) atomic orbitals, in second variation, and positive where parallel to the atom's spin.", "The dipolar part is summed over the spin density of the run without spin–orbit coupling. It leaves out each atom's field on itself, taking an atom to be all the points that lie nearest to it. With touching spheres as the atoms, it would be −0.024 meV per magnetic atom, in place of −0.027.", "In its projected form, r²SCAN sees the spin density only along the direction that is being tested, so a tilt of the spins away from that direction has no exchange field. Symmetry lets the spins cant when they lie along some of these directions. The projected form leaves out the energy of that canting, which can exceed the whole anisotropy, and reverse its sign.", "The finest k-mesh has 3,456 points. The directions' energies are summed on it by tetrahedra, which have no smearing but converge more slowly with the k-mesh. The density, the spin and orbital moments and the elements' shares have a Gaussian smearing of 0.1 eV. The PAW data and the cutoff, of 561 eV, are the defaults of the DFT code.", "The remaining notes are on the crystal's structure and ground state.", "In its magnetic order, a distortion strains the crystal by up to 1.4%, which is averaged out in the structure that is given."]}, "run_times": {"this_property": ["r²SCAN single point (10 atoms, 432 k-points, spin-polarised): 28 s on 4 vCPUs (Intel Xeon).", "NumPy and SciPy, dipolar sum over the spin density: 6 s on 4 vCPUs (Intel Xeon).", "r²SCAN single point with force-theorem magnetic anisotropy, continued from the converged state (10 atoms, 432 k-points, 3,456-point k-mesh for the non-self-consistent bands, spin-polarised): 3.4 min on 4 vCPUs (Intel Xeon).", "Together these used 16 vCPU-minutes."]}}